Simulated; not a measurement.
{"formula": "U(PO4)Cl", "space_group": "Cmcm", "property": "infrared spectrum", "method": {"name": "r²SCAN+U (U = 1 eV on uranium), from the harmonic vibrations at Γ and the Born charges, with those charges from Berry phases, and with the electronic permittivity in HSE06", "program": "dft", "known_error": "In our tests of r²SCAN on 200 measured infrared and Raman lines of 41 crystals, half of the frequencies were within 1.6% and nine in ten within 7%, soft ones worst, but no intensity was compared with a measurement; none of those tests was on a magnet."}, "notes": ["In our tests HSE06's electronic permittivity was 5% below the measured one in MnO, and 7 to 25% below PBEsol+U's in four oxides.", "By symmetry, the optical modes are 7Ag + 6B1g + 2B2g + 6B3g, seen in Raman spectra alone; 5B1u + 6B2u + 5B3u, seen in infrared spectra alone; and 2Au, seen in neither.", "Only a few kinds of bond are examined in naming a mode's motion, so it may also stretch others.", "The magnetic order has less symmetry than the atoms, and the modes are averaged over its domains, so any splitting that it causes is left out.", "The lines are at their harmonic, transverse frequencies. Stability away from Γ wasn't calculated. Intensities are areas, averaged over directions and for a mole of the formula as it's written. A relative one has the largest as 100, and is null where symmetry forbids the line. Brackets give the direction of the field that is absorbed. Only the main shares of the kinetic energy are given.", "The values leave out spin–orbit coupling.", "The remaining notes are on the crystal's structure and ground state.", "The ground state's moments on uranium are the spins alone, without the orbital moments that spin–orbit coupling brings. The real moments on uranium, and their order, may be quite different, or they may vanish.", "An order of f orbitals can distort a crystal far more here than it really does.", "In our tests on UO₂, CeO₂ and CeF₃, the gap in r²SCAN+U was about 1 to 3 eV too narrow (against the measured gaps in Chen and Kaltsoyannis, J. Phys. Chem. C 126, 11426, 2022; Lukens et al., Chemical Science, 2023; and Itoh et al., Journal of Luminescence, 2009).", "With spin–orbit coupling a gap in r²SCAN+U is usually too narrow, so it needn't be nearer the real one than the gap without.", "r²SCAN+U can choose the wrong magnetic order, or give one to a crystal that really has none."], "caution": "Some of these results are doubtful; see the notes after them.", "values": {"infrared_active_lines": 16, "strongest_line_cm-1": 1091, "its_intensity_km_per_mol": 1858, "total_intensity_km_per_mol": 7415, "highest_polar_longitudinal_frequency_cm-1": 1215, "lines": [{"frequency_cm-1": 45, "symmetry": "B1u (∥ c)", "relative_intensity": 0, "raman_active": false, "kinetic_energy": "Cl 88%"}, {"frequency_cm-1": 45, "symmetry": "B1g", "relative_intensity": null, "raman_active": true, "kinetic_energy": "U 67%, O 15%"}, {"frequency_cm-1": 88, "symmetry": "Ag", "relative_intensity": null, "raman_active": true, "kinetic_energy": "U 73%"}, {"frequency_cm-1": 109, "symmetry": "B3g", "relative_intensity": null, "raman_active": true, "kinetic_energy": "U 87%"}, {"frequency_cm-1": 125, "symmetry": "B3g", "relative_intensity": null, "raman_active": true, "kinetic_energy": "Cl 48%, O 47%"}, {"frequency_cm-1": 129, "symmetry": "B2g", "relative_intensity": null, "raman_active": true, "kinetic_energy": "O 100%", "motion": "turns PO₄ groups"}, {"frequency_cm-1": 140, "symmetry": "B1g", "relative_intensity": null, "raman_active": true, "kinetic_energy": "Cl 33%, O 32%, U 30%"}, {"frequency_cm-1": 141, "symmetry": "B3u (∥ a)", "relative_intensity": 26, "raman_active": false, "kinetic_energy": "Cl 36%, O 31%, U 28%"}, {"frequency_cm-1": 158, "symmetry": "B3g", "relative_intensity": null, "raman_active": true, "kinetic_energy": "Cl 49%, O 43%"}, {"frequency_cm-1": 164, "symmetry": "Au", "relative_intensity": null, "raman_active": false, "kinetic_energy": "O 100%", "motion": "turns PO₄ groups"}, {"frequency_cm-1": 168, "symmetry": "Ag", "relative_intensity": null, "raman_active": true, "kinetic_energy": "Cl 75%, U 20%"}, {"frequency_cm-1": 171, "symmetry": "B2u (∥ b)", "relative_intensity": 11, "raman_active": false, "kinetic_energy": "Cl 75%, U 20%"}, {"frequency_cm-1": 176, "symmetry": "B1u (∥ c)", "relative_intensity": 5, "raman_active": false, "kinetic_energy": "O 72%, U 19%"}, {"frequency_cm-1": 196, "symmetry": "B3u (∥ a)", "relative_intensity": 5, "raman_active": false, "kinetic_energy": "O 59%, Cl 36%"}, {"frequency_cm-1": 198, "symmetry": "B1g", "relative_intensity": null, "raman_active": true, "kinetic_energy": "Cl 48%, O 47%"}, {"frequency_cm-1": 229, "symmetry": "B1g", "relative_intensity": null, "raman_active": true, "kinetic_energy": "O 81%"}, {"frequency_cm-1": 231, "symmetry": "B3u (∥ a)", "relative_intensity": 2, "raman_active": false, "kinetic_energy": "O 67%, Cl 18%"}, {"frequency_cm-1": 234, "symmetry": "B1u (∥ c)", "relative_intensity": 28, "raman_active": false, "kinetic_energy": "O 82%", "motion": "stretches U–O"}, {"frequency_cm-1": 245, "symmetry": "B2u (∥ b)", "relative_intensity": 20, "raman_active": false, "kinetic_energy": "O 57%", "motion": "shifts PO₄ groups"}, {"frequency_cm-1": 251, "symmetry": "B3g", "relative_intensity": null, "raman_active": true, "kinetic_energy": "O 77%", "motion": "stretches U–O"}, {"frequency_cm-1": 267, "symmetry": "Ag", "relative_intensity": null, "raman_active": true, "kinetic_energy": "O 65%, P 20%", "motion": "shifts PO₄ groups"}, {"frequency_cm-1": 354, "symmetry": "Au", "relative_intensity": null, "raman_active": false, "kinetic_energy": "O 100%", "motion": "bends PO₄ groups"}, {"frequency_cm-1": 377, "symmetry": "B2g", "relative_intensity": null, "raman_active": true, "kinetic_energy": "O 100%", "motion": "bends PO₄ groups"}, {"frequency_cm-1": 422, "symmetry": "Ag", "relative_intensity": null, "raman_active": true, "kinetic_energy": "O 97%", "motion": "bends PO₄ groups"}, {"frequency_cm-1": 446, "symmetry": "B2u (∥ b)", "relative_intensity": 1, "raman_active": false, "kinetic_energy": "O 97%", "motion": "bends PO₄ groups"}, {"frequency_cm-1": 511, "symmetry": "B1u (∥ c)", "relative_intensity": 3, "raman_active": false, "kinetic_energy": "O 63%, P 36%", "motion": "bends PO₄ groups"}, {"frequency_cm-1": 553, "symmetry": "B3g", "relative_intensity": null, "raman_active": true, "kinetic_energy": "O 69%, P 30%", "motion": "bends PO₄ groups"}, {"frequency_cm-1": 563, "symmetry": "B3u (∥ a)", "relative_intensity": 2, "raman_active": false, "kinetic_energy": "O 67%, P 32%", "motion": "bends PO₄ groups"}, {"frequency_cm-1": 571, "symmetry": "B1g", "relative_intensity": null, "raman_active": true, "kinetic_energy": "O 69%, P 30%", "motion": "bends PO₄ groups"}, {"frequency_cm-1": 600, "symmetry": "Ag", "relative_intensity": null, "raman_active": true, "kinetic_energy": "O 66%, P 33%", "motion": "bends PO₄ groups"}, {"frequency_cm-1": 612, "symmetry": "B2u (∥ b)", "relative_intensity": 15, "raman_active": false, "kinetic_energy": "O 60%, P 39%", "motion": "bends PO₄ groups"}, {"frequency_cm-1": 903, "symmetry": "B1u (∥ c)", "relative_intensity": 89, "raman_active": false, "kinetic_energy": "O 59%, P 41%", "motion": "stretches P–O antisymmetrically"}, {"frequency_cm-1": 948, "symmetry": "B3g", "relative_intensity": null, "raman_active": true, "kinetic_energy": "O 60%, P 40%", "motion": "stretches P–O antisymmetrically"}, {"frequency_cm-1": 985, "symmetry": "Ag", "relative_intensity": null, "raman_active": true, "kinetic_energy": "O 72%, P 27%", "motion": "stretches P–O"}, {"frequency_cm-1": 990, "symmetry": "B2u (∥ b)", "relative_intensity": 5, "raman_active": false, "kinetic_energy": "O 93%", "motion": "stretches P–O"}, {"frequency_cm-1": 1008, "symmetry": "B3u (∥ a)", "relative_intensity": 86, "raman_active": false, "kinetic_energy": "O 58%, P 42%", "motion": "stretches P–O antisymmetrically"}, {"frequency_cm-1": 1015, "symmetry": "B1g", "relative_intensity": null, "raman_active": true, "kinetic_energy": "O 56%, P 44%", "motion": "stretches P–O antisymmetrically"}, {"frequency_cm-1": 1048, "symmetry": "Ag", "relative_intensity": null, "raman_active": true, "kinetic_energy": "O 87%", "motion": "stretches P–O"}, {"frequency_cm-1": 1091, "symmetry": "B2u (∥ b)", "relative_intensity": 100, "raman_active": false, "kinetic_energy": "O 71%, P 29%", "motion": "stretches P–O antisymmetrically"}]}, "structure": {"cell": {"a": 5.257, "b": 11.809, "c": 7.02}, "sites": [["U", "4c", 0, 0.0933, 0.25], ["P", "4c", 0, 0.8127, 0.25], ["O", "8f", 0, 0.1046, 0.5775], ["O", "8g", 0.2381, 0.7402, 0.25], ["Cl", "4c", 0, 0.5059, 0.25]], "relaxed_in": "r²SCAN+U (U = 1 eV on uranium)", "starting_structure": "a calculated one from the Open Quantum Materials Database"}, "ground_state": {"method": "r²SCAN+U", "program": "dft", "energy_above_hull_meV_per_atom": 0, "magnetic_order": "ferromagnetic", "kind_of_order_is_decided_in_this_method": false}, "notes_on_the_results": {"notes": ["The second strongest line, at 903 cm⁻¹, is 89% as strong as the strongest, so a small error could make them change places.", "The Born charges, as means over directions and each element's atoms, are 5.84 for U, 4.50 for P, −2.23 for O and −1.43 for Cl. A line's dipole needn't follow from the mean Born charges, since their principal values run from −4.11 to −0.97 for O and from −3.12 to −0.52 for Cl.", "The remaining notes are on the crystal's structure and ground state.", "The magnetic order is undecided, since the lowest states are too close to rank with confidence.", "The gap depends on the order: in r²SCAN+U and on the same k-points, another state, with opposed spins and no net moment, has a gap that is 0.14 eV wider.", "An order of the f orbitals strains the crystal by up to 1.1% and shifts atoms by up to 0.06 Å, which is averaged out in the structure that is given."]}, "run_times": {"this_property": ["r²SCAN+U finite-difference Γ-point phonons with their ground state (14 atoms, 72 k-points, spin-polarised): 17 min on 16 vCPUs (AMD EPYC).", "r²SCAN+U single point with Berry-phase polarisation, 22 runs (14 atoms, 144 k-points, spin-polarised): 42 s to 3.6 min each on 16 vCPUs, summing to 49 min.", "HSE06 single point (14 atoms, 24 k-points, spin-polarised): 3.1 min on 16 vCPUs (AMD EPYC).", "HSE06 DFPT permittivity and Born charges with their ground state (14 atoms, 24 k-points, spin-polarised): 22 min on 32 vCPUs (AMD EPYC).", "Together these used 30 vCPU-hours."]}}